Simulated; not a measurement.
{"formula": "HgZn3Te4", "space_group": "Pmn2_1", "property": "refractive index and optical absorption", "method": {"name": "r²SCAN+rVV10 by independent particles, moved to HSE06's gap, without excitons, local fields, phonons or spin–orbit coupling", "program": "dft", "known_error": "In our tests on 54 crystals with direct gaps over 1.2 eV, it missed the refractive index measured below the gap by 3% on average, while Abbe numbers were about a quarter too high, and absorption near the edge was often only half the measured."}, "notes": ["If p, d or f levels of Hg and Te form a band edge, spin–orbit coupling mixes them, which can shrink the spread between polarisations.", "The onsets share the error of HSE06's gap. In our tests on 150 semiconductors to which it gave 1 to 4 eV, HSE06 missed the measured gap by 0.3 eV on average, and was up to about 1 eV too narrow in ionic ones.", "The remaining notes are on the crystal's structure and ground state.", "Without spin–orbit coupling, a narrow gap in r²SCAN+rVV10 of a compound of Sb, Te, Hg or Tl can be too wide as well as too narrow.", "With spin–orbit coupling a gap in r²SCAN+rVV10 is usually too narrow, so it needn't be nearer the real one than the gap without."], "caution": "Some of these results are doubtful; see the notes after them.", "values": {"refractive_index_at_long_wavelengths": 2.85, "electronic_permittivity": 8.1, "refractive_index_at_589_nm": 3.22, "refractive_index_at_589_nm_by_polarisation": {"along a": 3.22, "along b": 3.18, "along c": 3.27}, "birefringence_at_long_wavelengths": 0.035, "birefringence_at_589_nm": 0.097, "abbe_number": null, "onset_of_direct_absorption_at_1_per_μm_eV": 1.73, "onset_above_band_gap_eV": 0.08, "onset_of_direct_absorption_at_10_per_μm_eV": 2.78, "direct_absorption_at_589_nm_per_μm": 3.9, "efficiency_of_an_ideal_solar_cell_0.5_μm_thick_by_direct_absorption_percent": 26.8}, "structure": {"cell": {"a": 8.719, "b": 7.549, "c": 7.193}, "sites": [["Hg", "2a", 0, 0.1658, 0], ["Zn", "2a", 0, 0.8273, 0.4953], ["Zn", "4b", 0.2496, 0.335, 0.4935], ["Te", "2a", 0, 0.1617, 0.3906], ["Te", "2a", 0, 0.8155, 0.8617], ["Te", "4b", 0.2388, 0.6594, 0.3604]], "relaxed_in": "r²SCAN+rVV10", "starting_structure": "a calculated one from the Alexandria database"}, "ground_state": {"method": "r²SCAN+rVV10", "program": "dft", "energy_above_hull_meV_per_atom": 9, "magnetic_order": "none"}, "notes_on_the_results": {"notes": ["Every transition is moved up by 0.46 eV, which makes the least direct gap 1.65 eV, as in HSE06. That is also its band gap.", "The transition across r²SCAN+rVV10's least direct gap, at Γ, is allowed: its Kane energy 2|p|²/m is 7.96 eV, as a mean over polarisations (12 along a, 12 along b and 0.00 along c). That is summed over the 2 transitions within about 0.03 eV of the lowest.", "Some polarisation reaches 1 per μm at 1.68 eV, and at 1.82 eV all of them do, a spread of 0.14 eV. By axis, it is first reached at 1.68 eV along a, 1.71 eV along b and 1.82 eV along c.", "Up to 9 eV, the mean ε₂, smoothed, has peaks of 13 at 4.5 eV and 13 at 6.0 eV.", "Light of 589 nm lies above the direct gap, so the index there is the real part of a complex one, which we haven't tested and which can change fast with the wavelength. The mean index rises by 0.1879 from 656 to 486 nm, for an Abbe number of 11.8, which doesn't count, since the crystal absorbs at or near those wavelengths.", "Sunlight (AM1.5G) offers 24.2 mA/cm² above the band gap of 1.65 eV, of which a film 500 nm thick on a mirror, with no reflection at its front, absorbs 21.6. With only the radiative loss of a perfect absorber with that gap, a film's efficiency would be 26.8%.", "Spin–orbit coupling, which is left out, narrows the least direct gap by 0.30 eV, and may move the onsets by as much. The absorption at 589 nm could then be much stronger."]}, "run_times": {"this_property": ["HSE06 single point with band energies (16 atoms, 36 k-points, bands at 2 k-points): 33 s on 32 vCPUs (AMD EPYC).", "r²SCAN+rVV10 single point with independent-particle optics, 2 runs (16 atoms, 36 k-points): 71 s (1 k-point for the optics, 26 empty bands) and 15 min (84 empty bands) on 4 vCPUs (AMD EPYC).", "Together these used 83 vCPU-minutes."]}}